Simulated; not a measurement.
{"material": "amorphous Ta₉₀Sc₁₀ oxide", "family": "amorphous high-κ oxides", "design": {"base": "Ta", "second": "Sc", "second_percent": 10, "third": null, "third_percent": 0, "fourth": null, "fourth_percent": 0, "nitrogen": 0}, "nominal_atomic_percent": {"O": 70.59, "Sc": 2.94, "Ta": 26.47}, "method": "One cell of this glass, which learned potentials quenched from the melt and DFT then relaxed. One cell's values scatter about the glass's. Springs kept the hot anions from pairing. So fast a quench leaves more disorder than a real glass has, and the composition may really crystallise or unmix. VASP then calculated the cells in r²SCAN+rVV10 at one k-point, without spin. A cell counts as relaxed if no force is over 0.15 eV/Å. A learned potential proposes how the ions follow a strain or a field, and directions in which it slides are pinned. That can leave one cell's modulus a fifth too high. The moduli are Voigt's averages, an upper bound. Neighbours are counted within 1.32 times the cation's usual distance to its three nearest anions, and their means are over the cations. The mean bond length averages each kind of bond's median. The formation energy is from the elements' crystals and molecules, whose runs had their own cutoff and k-meshes, with no correction. The electrons' responses are plain r²SCAN's. The spectrum is of independent electrons on a finer mesh, with the empty bands raised by HSE06's shift. Tauc's line is fitted where α is 30,000 to 200,000 per cm, and no gap is given where it ends well below the cells' lowest transitions. The index is at 633 nm, from ε∞ in a finite field, with that spectrum's dispersion.", "check_against_measurements": {"summary": "Against measurements on dense films and bulk glasses of oxides and oxynitrides, this method's mean error, and its root-mean-square error in a change, were: density 1% low and 5% (45 cases); Young's modulus 18% low and 21% (29 cases); index 1% high and 3% (34 cases); dielectric constant κ 3% low and 37% (76 cases); Tauc gap 13% low and 23% (31 cases, and 1 with no value). Over amorphous materials of all sorts, they were 1% high and 2% for 50 bond lengths, and 1% high and 13% for 53 coordination numbers. No formation energy or thermal conductivity was compared.", "properties": {"density": {"bar": "met", "least_change_taken_as_resolved": "12%"}, "Young's modulus": {"bar": "missed, with an error in a change of 21% (23% among films), against a bar of 11% and 64% for predicting no change", "least_change_taken_as_resolved": "26%"}, "refractive index": {"bar": "missed, with an error in a change of 4.1% among films, against a bar of 3.5% and 19% for predicting no change", "least_change_taken_as_resolved": "7%"}, "dielectric constant κ": {"bar": "missed, with an error in a change of 37% (45% among films), against a bar of 15% and 90% for predicting no change", "least_change_taken_as_resolved": "57%"}, "Tauc gap": {"bar": "missed, with an error in a change of 23%, against a bar of 9% and 39% for predicting no change", "least_change_taken_as_resolved": "26%"}, "mean bond length": {"bar": "missed, with an error in a change of 2.7% among films, against a bar of 2% and 22% for predicting no change", "least_change_taken_as_resolved": "4%"}, "mean coordination number": {"bar": "missed, with an error in a change of 13% (15% among films), against a bar of 10% and 69% for predicting no change", "least_change_taken_as_resolved": "17%"}}}, "atoms_in_the_cell": {"O": 72, "Sc": 3, "Ta": 27}, "density_g_per_cm3": 7.537, "youngs_modulus_gpa": 119.414, "mean_coordination": 6.067, "mean_bond_length_angstrom": 1.994, "formation_energy_ev_per_atom": -3.106, "static_dielectric_constant": 19.563, "refractive_index": 2.144, "tauc_gap_ev": 4.555, "bulk_modulus_gpa": 74.94, "shear_modulus_gpa": 48.368, "electronic_dielectric_constant": 4.403, "hse06_gap_between_levels_at_gamma_ev": 4.609, "failures": [], "structure_from_the_learned_potential": {"cubic_cell_side_angstrom": 11.346, "positions_angstrom": {"O": [[0.528, 7.148, 6.363], [0.78, 7.44, 0.967], [2.098, 2.791, 1.202], [7.135, 9.444, 6.243], [2.831, 7.158, 3.361], [6.021, 7.418, 5.058], [1.082, 6.181, 8.574], [7.413, 0.74, 5.893], [3.522, 8.836, 5.352], [1.979, 2.117, 3.757], [6.019, 6.911, 7.73], [9.159, 0.507, 3.998], [7.955, 2.018, 8.258], [8.734, 3.299, 5.873], [11.342, 1.349, 2.348], [9.093, 1.229, 1.115], [6.421, 0.086, 3.832], [8.462, 7.554, 1.362], [11.168, 5.265, 11.083], [6.246, 0.206, 9.502], [5.925, 3.215, 6.569], [1.295, 0.2, 0.508], [6.463, 2.159, 11.217], [8.67, 7.918, 7.958], [6.902, 4.404, 8.992], [7.899, 9.356, 10.375], [3.925, 10.639, 10.227], [4.376, 3.765, 1.965], [3.813, 2.42, 5.79], [3.146, 5.824, 0.846], [5.961, 10.856, 0.999], [8.834, 3.784, 10.741], [2.06, 10.745, 3.102], [3.904, 0.693, 1.676], [3.025, 8.83, 8.006], [10.601, 5.588, 5.123], [7.412, 5.359, 3.746], [1.651, 8.284, 9.965], [4.48, 4.744, 8.205], [3.966, 2.103, 10.691], [6.929, 4.373, 1.51], [3.395, 6.247, 6.275], [10.523, 4.179, 8.315], [8.684, 7.167, 5.055], [11.167, 9.077, 8.158], [5.32, 0.483, 7.042], [7.614, 9.256, 3.429], [6.034, 2.674, 3.99], [0.797, 9.184, 4.942], [9.661, 9.484, 5.309], [4.726, 4.906, 4.772], [1.746, 0.325, 6.002], [10.297, 10.83, 10.093], [3.375, 8.596, 0.499], [10.086, 8.056, 10.612], [2.171, 3.956, 6.635], [8.607, 10.604, 8.092], [7.093, 6.232, 10.497], [5.849, 7.823, 1.261], [5.169, 6.331, 2.939], [4.114, 0.145, 4.457], [3.604, 6.68, 9.712], [4.582, 9.067, 2.957], [0.132, 2.943, 5.802], [10.539, 10.009, 1.3], [11.095, 2.106, 10.74], [10.598, 7.682, 3.15], [5.105, 4.635, 10.777], [7.89, 5.462, 6.583], [5.475, 8.147, 9.993], [2.124, 4.3, 10.283], [9.386, 3.579, 3.346]], "Sc": [[7.067, 7.355, 3.125], [0.361, 4.961, 6.877], [1.562, 6.288, 10.708]], "Ta": [[3.851, 7.3, 1.757], [6.955, 3.903, 11.055], [8.898, 4.852, 4.829], [2.301, 10.222, 4.86], [5.352, 6.096, 9.345], [3.364, 3.754, 0.139], [10.63, 7.85, 4.969], [5.463, 1.26, 5.323], [5.052, 10.791, 2.684], [7.517, 3.672, 7.36], [2.018, 1.111, 2.021], [9.624, 1.797, 2.806], [1.762, 2.198, 5.569], [10.589, 3.837, 10.15], [5.712, 4.285, 3.086], [8.07, 10.391, 4.798], [1.313, 7.958, 8.02], [3.584, 8.788, 9.909], [10.757, 0.389, 0.261], [7.165, 0.366, 7.847], [10.492, 8.154, 1.183], [4.051, 4.323, 6.48], [7.17, 7.917, 11.294], [7.404, 7.537, 6.606], [5.131, 0.608, 10.955], [4.145, 7.102, 4.798], [9.518, 9.23, 9.191]]}}, "structure_relaxed_by_dft": {"cubic_cell_side_angstrom": 11.079, "positions_angstrom": {"O": [[0.553, 7.14, 6.057], [1.141, 7.582, 1.164], [1.725, 2.888, 1.167], [6.934, 9.344, 6.242], [2.247, 6.603, 3.61], [5.692, 7.254, 5.023], [1.194, 6.316, 8.262], [7.219, 0.794, 5.726], [2.804, 8.4, 5.602], [2.558, 1.926, 3.431], [5.937, 6.817, 7.681], [9.127, 0.452, 3.967], [7.632, 1.929, 8.131], [8.564, 3.187, 5.808], [0.336, 1.109, 2.157], [9.103, 1.253, 1.31], [6.371, 0.151, 3.595], [8.291, 7.444, 1.258], [10.795, 5.548, 0.047], [6.375, 11.032, 9.457], [5.697, 3.325, 6.506], [1.448, 0.193, 0.168], [6.354, 2.156, 10.938], [8.729, 7.737, 7.564], [6.753, 4.481, 8.899], [8.086, 8.902, 9.989], [3.919, 10.682, 9.971], [3.995, 3.67, 1.893], [3.645, 2.173, 5.835], [2.745, 5.641, 0.803], [6.244, 10.18, 0.806], [8.718, 3.908, 10.664], [2.163, 10.509, 2.598], [4.349, 0.275, 1.679], [3.508, 8.701, 7.881], [10.355, 5.417, 5.06], [6.922, 5.072, 3.902], [1.734, 8.416, 9.565], [4.197, 4.612, 8.183], [3.675, 1.888, 11.046], [6.595, 4.353, 1.617], [3.075, 6.061, 6.39], [10.318, 4.305, 8.253], [8.362, 6.898, 4.713], [0.237, 9.112, 7.663], [5.199, 0.443, 7.001], [7.046, 9.038, 3.486], [5.54, 2.569, 3.964], [0.663, 8.886, 4.104], [9.37, 9.128, 5.024], [4.264, 4.794, 4.766], [1.644, 0.153, 5.463], [10.175, 10.607, 9.824], [3.515, 8.532, 0.674], [10.392, 7.843, 10.145], [1.789, 3.68, 6.283], [8.7, 10.416, 7.714], [6.625, 6.213, 10.683], [5.79, 8.08, 1.747], [4.656, 6.181, 2.848], [4.202, 10.732, 4.411], [3.49, 6.645, 9.696], [3.811, 8.591, 3.287], [0.024, 2.38, 4.484], [10.235, 9.64, 1.215], [10.776, 2.148, 10.472], [10.307, 7.027, 2.829], [4.847, 4.412, 10.562], [7.754, 5.376, 6.506], [5.434, 8.139, 9.825], [1.613, 4.227, 9.956], [9.108, 3.598, 3.147]], "Sc": [[6.79, 7.007, 3.172], [0.399, 5.162, 6.8], [1.379, 6.459, 10.298]], "Ta": [[2.884, 7.18, 1.875], [6.857, 3.979, 10.898], [8.639, 4.683, 4.676], [2.268, 9.822, 4.31], [5.194, 6.021, 9.278], [3.03, 3.778, 0.131], [10.408, 7.561, 4.603], [5.273, 1.062, 5.166], [5.324, 9.852, 2.626], [7.32, 3.61, 7.286], [2.39, 1.083, 1.536], [9.852, 1.831, 2.993], [1.752, 1.997, 5.048], [10.579, 3.981, 10.077], [5.273, 4.207, 3.065], [7.876, 10.275, 4.72], [1.751, 7.968, 7.47], [3.573, 8.841, 9.796], [10.593, 0.439, 0.314], [6.999, 0.185, 7.724], [10.242, 7.822, 0.998], [3.745, 4.106, 6.489], [6.88, 8.16, 0.076], [7.254, 7.365, 6.457], [5.259, 0.571, 10.932], [3.796, 6.842, 4.763], [9.689, 9.095, 8.729]]}}, "run_times": ["melt and quench on the learned potential PET-MAD-S 1.6, 4 runs (102 atoms): 4,509 to 6,427 s each on 4 vCPUs (Intel Xeon).", "r²SCAN+rVV10 relaxation in VASP, 6 runs (102 atoms): 672 to 2,174 s each on 16 vCPUs (AMD EPYC, Intel Xeon).", "r²SCAN response to a field in VASP, 4 runs (102 atoms): 1,351 to 3,453 s each on 16 vCPUs (AMD EPYC, Intel Xeon).", "r²SCAN response to a field in VASP (again, by damped steps, as the Born charges had missed their sum rule) (102 atoms): 5,191 s on 16 vCPUs (AMD EPYC).", "r²SCAN+rVV10 force constants in VASP, 4 runs (102 atoms): 556 to 804 s each on 16 vCPUs (AMD EPYC, Intel Xeon).", "r²SCAN+rVV10 elastic constants in VASP, 6 runs (102 atoms): 826 to 1,548 s each on 16 vCPUs (AMD EPYC, Intel Xeon).", "HSE06 levels in VASP, 4 runs (102 atoms): 285 to 415 s each on 16 vCPUs (AMD EPYC, Intel Xeon).", "r²SCAN optical spectrum in VASP, 4 runs (102 atoms): 686 to 1,069 s each on 16 vCPUs (AMD EPYC, Intel Xeon).", "melt and quench on the learned potential PET-MAD-S 1.6 (with VASP's single points, to correct its pressure), 2 runs (102 atoms): 4,855 to 9,723 s each on 4 vCPUs (AMD EPYC, Intel Xeon)."]}